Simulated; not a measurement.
{"film": "amorphous InGaZnO₄", "defect": "two H in an oxygen vacancy", "method": "Plane-wave PAW DFT in VASP 6.6.1, with the potentials In_d, Ga_d_GW, Zn, O and H, at 450 eV, in a periodic amorphous cell of about 72 metal atoms, made self-consistent at the one k-point (¼, ¼, ¼). Each run begins with a rough one in PBEsol, which in a charged cell gives a BRMIX warning, as it starts from neutral atoms. Every run is a single point at a structure that r²SCAN relaxed in our DFT code, in a cell that a learned potential had quenched. A defect's structure is a minimum from a search about one site. It needn't be the lowest there, nor its charge the stable one. The cell has one defect for about 100 O, and a uniform background cancels any charge. Its O are matched to the perfect film's by the least movement, which also names any vacant site, and a distance from the defect is from the nearest of that site and its H. r²SCAN and LAK are meta-GGAs, and HSE06 is a screened hybrid. A quadrupole coupling, as NMR sees it, is C_Q = eQV_zz/h, where V_zz is the largest principal value in size of the electric field gradient at the nucleus, with the atoms at rest and no spin. η is that tensor's asymmetry, from 0 to 1, and near 1 the sign of C_Q means little. Q is 2.85783 for ²H, −25.58 for ¹⁷O, 772 for ¹¹⁵In, 107 for ⁷¹Ga and 122 for ⁶⁷Zn, in mb (Pyykkö, Mol. Phys. 116, 1328, 2018), the last good to 8%. The cores are frozen, so their polarisation is left out. The atoms described are any H, any hydroxyl's O, the nearest metal to any H on metal and, where electrons are trapped, the nearby metal or pair of metals whose spheres gain most s electrons in r²SCAN. Beside an H, those must also match the metals that hold the electrons in our DFT code. If that leaves no O or no metal, the most changed one is added, which is that within 4 Å whose 1s level the defect moves most, up or down. In, Ga and Zn count as bonded to O within 2.65, 2.35 and 2.5 Å, and to H within 2.45, 2.2 and 2.25, and H to O within 1.3.", "film's_making": "The film is modelled by 8 cubic, periodic and stoichiometric cells of 168 atoms, with no surface and no hydrogen of their own. A learned potential cooled each from a melt, at 10 K/ps from 1,900 to 700 K, at no pressure. r²SCAN relaxed the cells to zero pressure, though a cube keeps a shear stress of about 1 GPa, and aged them: it put a vacancy (neutral, and +2) or a proton at each O, or a hydride beside each metal atom, relaxed, undid that and relaxed again, and kept any form that was over 0.04 eV lower with no O–O or metal–metal bond. A wider search can still find lower ones. A sputtered or ALD film isn't made so, and its structure may differ.", "known_errors": "Against PySCF's r²SCAN with all electrons in 11 small molecules, the gradients at In, Ga and Zn were on average 10 to 12% too small with the usual potentials, and 2 to 4% with semicore ones, which free the next s and p shells. With either they were about 4% too small at O, and 3% too large at H. In four cells of amorphous InGaZnO₄, semicore potentials raised In's by 10%, Ga's by 9% and Zn's by 4%. No value here is corrected for that. In five defects' cells with the usual potentials, a cutoff of 600 eV or four k-points moved an element's in r²SCAN by under 1% on average. No larger cell was tried, and no second code has repeated a film.", "lab_check": "Against seven measured couplings of Zn, Ga and O in crystalline oxides and hydroxides, r²SCAN's median miss was 20%, which misses our bar of 15%, LAK's 20% and HSE06's 18%. r²SCAN's were 20 to 26% too small at three Ga, 43% at the one Zn, and up to 17% too large at three O. With semicore potentials, which we tried afterwards, its median miss was 18%. We found none at In or H, or in a film.", "series": "Quadrupole couplings: pairs of H in oxygen vacancies in amorphous InGaZnO₄", "cell": {"name": "cell 4, site 130", "atoms_with_no_defect": "In24 Ga24 Zn24 O96", "side_Å": 12.96, "film's_density_g/cm³": 5.84}, "charge": "0", "hydrogen_is": "two H on metals", "metals_about_the_vacant_site_in_the_perfect_film": "Ga2Zn", "atoms_within_4_Å_of_the_defect_or_described_below,_by_their_numbers_in_this_cell,_xyz_in_Å": "the vacant site: -0.36 0.15 0.77; H 167: 0.00 0.00 0.00; H 168: -0.61 2.28 -1.20; Zn 59: -0.48 1.23 -2.43; Ga 32: -1.71 3.55 -1.07; Zn 70: 1.61 0.60 0.06; Ga 29: -1.45 -0.87 -0.45; O 154: -2.42 0.11 0.80; Ga 25: -2.05 0.55 2.55; O 85: -0.36 4.72 -1.65; O 107: 1.42 1.04 -1.98; O 83: -2.08 3.22 0.71; O 139: -3.18 2.42 -1.64; O 159: -0.96 -2.43 0.44; O 118: 1.95 0.01 2.12; O 96: -0.63 1.70 3.00; O 120: -1.54 -0.40 -2.25; O 143: 2.42 -1.25 -0.48; In 19: 1.04 -2.87 -0.07; O 99: -1.25 1.81 -4.19; Ga 47: 0.98 0.79 3.49; Zn 55: 2.17 2.56 -2.90; O 151: 0.42 -2.66 -2.08; O 133: -2.21 -1.16 3.32; Zn 57: -2.03 -2.65 2.00; O 124: 1.07 3.72 -3.91; Zn 68: -3.16 2.07 -3.60; In 21: -3.68 1.86 0.49; O 165: 2.72 2.19 0.54; Zn 66: -0.96 3.55 2.16; O 128: -2.96 5.11 -1.03; Zn 50: 0.71 5.55 -0.12; Ga 30: -0.03 5.25 -3.46; In 3: 2.94 -0.32 -2.48; Ga 38: 2.63 -1.68 2.52; Ga 24: -0.13 2.96 -5.07", "nuclei": [{"nucleus": "²H of atom 167", "is": "an H on metal", "neighbours_(and_how_many_O_each_metal_has)": "Zn at 1.71 Å (4 O), Ga at 1.75 Å (4 O); nearest O at 2.55 and 2.65 Å", "C_Q_MHz": {"r²SCAN": 0.078, "LAK": 0.08, "HSE06": 0.082}, "η": {"r²SCAN": 0.01, "LAK": 0.02, "HSE06": 0.01}}, {"nucleus": "²H of atom 168", "is": "an H on metal", "neighbours_(and_how_many_O_each_metal_has)": "Zn at 1.63 Å (3 O), Ga at 1.68 Å (4 O); nearest O at 2.49 and 2.50 Å", "C_Q_MHz": {"r²SCAN": 0.079, "LAK": 0.082, "HSE06": 0.081}, "η": {"r²SCAN": 0.34, "LAK": 0.34, "HSE06": 0.35}}, {"nucleus": "¹⁷O of atom 96", "is": "the most changed O within 4 Å", "neighbours_(and_how_many_O_each_metal_has)": "Ga at 1.88 Å (4 O), Ga at 1.91 Å (4 O), Zn at 2.05 Å (4 O), Zn at 2.23 Å (4 O)", "from_the_defect_Å": 2.73, "in_the_perfect_film": "Ga at 1.88 Å (4 O), Ga at 1.97 Å (5 O), Zn at 2.05 Å (4 O), Zn at 2.07 Å (4 O)", "moved_from_there_Å": 0.18, "in_the_perfect_film_in_r²SCAN": {"C_Q_MHz": 4.09, "η": 0.31}, "C_Q_MHz": {"r²SCAN": 4.1, "LAK": 3.84, "HSE06": 4.24}, "η": {"r²SCAN": 0.37, "LAK": 0.42, "HSE06": 0.35}}, {"nucleus": "⁶⁷Zn of atom 70", "is": "the nearest metal to an H on metal", "neighbours": "O at 2.00, 2.09, 2.09 and 2.17 Å; H at 1.71 Å; nearest metal In at 3.01 Å", "from_the_defect_Å": 1.71, "in_the_perfect_film": "O at 1.95, 2.02, 2.13, 2.16 and 2.18 Å; nearest metal In at 3.16 Å", "moved_from_there_Å": 0.28, "in_the_perfect_film_in_r²SCAN": {"C_Q_MHz": -16.2, "η": 0.64}, "C_Q_MHz": {"r²SCAN": 14.7, "LAK": 15.2, "HSE06": 14.9}, "η": {"r²SCAN": 0.76, "LAK": 0.75, "HSE06": 0.8}}, {"nucleus": "⁶⁷Zn of atom 59", "is": "the nearest metal to an H on metal", "neighbours": "O at 1.95, 1.96 and 2.00 Å; H at 1.63 Å; nearest metal Ga at 2.95 Å", "from_the_defect_Å": 1.63, "in_the_perfect_film": "O at 1.87, 1.90 and 1.91 Å; nearest metal Zn at 2.94 Å", "moved_from_there_Å": 0.19, "in_the_perfect_film_in_r²SCAN": {"C_Q_MHz": 53.4, "η": 0.22}, "C_Q_MHz": {"r²SCAN": -13.7, "LAK": -13.9, "HSE06": -14.0}, "η": {"r²SCAN": 0.61, "LAK": 0.61, "HSE06": 0.61}}], "other_atoms_within_4_Å": {"columns": "the atom (and its neighbours), its distance from the defect in Å, C_Q in MHz in the perfect film in r²SCAN, the same here in r²SCAN, LAK and HSE06, and η here in r²SCAN", "rows": ["Ga 32 (4 O and 1 H, was 4 O) 1.68 15.7 15.1 15.2 15.5 0.57", "Ga 29 (4 O and 1 H, was 4 O) 1.75 14.6 17.6 17.7 18.4 0.97", "O 154 (InGa2, was InGa3) 2.06 2.05 3.67 -3.46 3.86 0.97", "Ga 25 (4 O, was 5 O) 2.49 16.6 9.8 9.8 10.2 0.61", "O 85 (Ga2Zn) 2.49 4.90 5.24 5.02 5.32 0.18", "O 107 (InZn3) 2.50 -2.34 -2.48 -2.34 -2.63 0.68", "O 83 (InGaZn2, was InGaZn) 2.59 4.00 3.80 3.57 3.95 0.10", "O 139 (In2GaZn) 2.61 2.51 2.09 2.03 2.09 0.07", "O 159 (InGaZn) 2.65 4.38 4.88 4.50 5.11 0.15", "O 118 (InGa2Zn) 2.68 3.16 3.05 2.84 3.16 0.67", "O 120 (In2GaZn) 2.75 -2.89 -2.57 -2.50 -2.66 0.53", "O 143 (In2GaZn) 2.76 2.30 2.09 1.92 2.23 0.71", "In 19 (5 O) 3.05 107 134 132 141 0.26", "O 99 (GaZn3, was GaZn2) 3.09 4.12 3.36 3.18 3.47 0.61", "Ga 47 (4 O) 3.10 16.3 -16.9 -17.0 -17.8 0.96", "Zn 55 (4 O) 3.27 22.3 25.3 25.6 25.7 0.30", "O 151 (In3) 3.41 4.75 4.75 4.27 5.08 0.41", "O 133 (Ga2Zn2) 3.41 2.80 3.23 3.20 3.27 0.43", "Zn 57 (4 O) 3.49 16.7 16.5 17.0 16.8 0.57", "O 124 (Ga2Zn) 3.50 3.70 4.19 3.80 4.38 0.28", "Zn 68 (4 O) 3.51 -18.4 -18.7 -19.0 -19.5 0.53", "In 21 (6 O) 3.52 230 217 214 227 0.75", "O 165 (InGaZn) 3.53 5.10 5.21 4.74 5.49 0.74", "Zn 66 (4 O) 3.61 23.9 31.5 32.2 31.9 0.67", "O 128 (InGa2Zn) 3.67 2.96 -3.14 -3.01 -3.28 0.54", "Zn 50 (4 O) 3.68 -25.4 -29.4 -29.6 -30.3 0.66", "Ga 30 (5 O) 3.78 15.3 8.5 8.5 8.8 0.08", "In 3 (6 O) 3.86 153 205 203 215 0.97", "Ga 38 (4 O) 3.92 -11.7 -10.1 -10.1 -10.8 0.18", "Ga 24 (4 O) 3.96 15.5 16.0 16.1 16.6 0.19"]}, "run_times": ["r²SCAN ground state, with core levels and field gradients, in VASP, 2 runs (168 to 169 atoms): 606 to 1,881 s each on 16 vCPUs (Intel Xeon).", "LAK ground state, with core levels and field gradients, in VASP (169 atoms): 1,264 s on 16 vCPUs (AMD EPYC).", "HSE06 ground state, with core levels and field gradients, in VASP (169 atoms): 3,134 s on 16 vCPUs (AMD EPYC)."]}